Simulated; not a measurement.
{"formula": "Tl2Sc2PaSe6", "space_group": "C2/m", "property": "refractive index and optical absorption", "method": {"name": "r²SCAN+rVV10 by independent particles, moved to HSE06's gap, without excitons, local fields, phonons or spin–orbit coupling", "program": "dft", "known_error": "We have no test on magnets, and in our tests on 54 other crystals with direct gaps over 1.2 eV, it missed the refractive index measured below the gap by 3% on average."}, "notes": ["Spin–orbit coupling, which is left out, splits a partly filled f shell, and may change the gap and this spectrum markedly.", "The onsets share the error of HSE06's gap. We have no test on such magnets, and in our tests on four magnetic dioxides of actinides HSE06 missed the measured gap by 0.3 eV on average.", "The remaining notes are on the crystal's structure and ground state.", "Few compounds of Pa have been made, so a missing competing phase is likelier than usual.", "A partly filled 5f shell has several states in r²SCAN, and a calculation can end in one that is up to 0.1 eV per atom above the lowest, with another gap and another ranking of the magnetic orders.", "r²SCAN puts the filled 5f levels of protactinium too high and the empty ones too low, so the real gap may be much wider than r²SCAN's.", "With spin–orbit coupling a gap in r²SCAN+rVV10 is usually too narrow, so it needn't be nearer the real one than the gap without.", "r²SCAN+rVV10 can choose the wrong magnetic order, or give one to a crystal that really has none."], "caution": "Some of these results are doubtful; see the notes after them.", "values": {"refractive_index_at_long_wavelengths": 2.55, "electronic_permittivity": 6.48, "refractive_index_at_589_nm": 2.67, "refractive_index_at_589_nm_by_polarisation": {"at 11° from b": 2.61, "at 39° from c": 2.63, "at 25° from a": 2.76}, "birefringence_at_long_wavelengths": 0.04, "birefringence_at_589_nm": 0.149, "abbe_number": null, "onset_of_direct_absorption_at_1_per_μm_eV": 1.96, "onset_above_band_gap_eV": 0.01, "onset_of_direct_absorption_at_10_per_μm_eV": 3.84, "direct_absorption_at_589_nm_per_μm": 5.1, "efficiency_of_an_ideal_solar_cell_0.5_μm_thick_by_direct_absorption_percent": 20.1}, "structure": {"cell": {"a": 6.892, "b": 12.003, "c": 8.04, "beta": 106.33}, "sites": [["Tl", "4g", 0, 0.1628, 0], ["Sc", "4h", 0, 0.3326, 0.5], ["Pa", "2c", 0, 0, 0.5], ["Se", "4i", 0.2832, 0, 0.3005], ["Se", "8j", 0.2378, 0.173, 0.6993]], "relaxed_in": "r²SCAN+rVV10", "starting_structure": "a calculated one from the Alexandria database"}, "ground_state": {"method": "r²SCAN+rVV10", "program": "dft", "energy_above_hull_meV_per_atom": 24, "magnetic_order": "antiferromagnetic"}, "notes_on_the_results": {"notes": ["Every transition is moved up by 1.40 eV, which makes the least direct gap 1.95 eV, as in HSE06. That is also its band gap.", "The transition across r²SCAN+rVV10's least direct gap is forbidden or nearly so: its Kane energy 2|p|²/m is under 0.01 eV. The first transition at that point whose mean Kane energy is 1 eV or more lies 2.47 eV higher.", "The polarisations' onsets lie close together: their spread, from where one reaches 1 per μm to where all do, is 0.05 eV.", "Up to 9 eV, the mean ε₂, smoothed by 0.1 eV, has peaks of 0.94 at 2.1 eV, 10 at 4.5 eV and 12 at 6.2 eV.", "Light of 589 nm lies above the direct gap, so the index there is the real part of a complex one, which we haven't tested and which can change fast with the wavelength. The mean index doesn't rise from 656 nm to 486, where it is 2.76 and 2.75, so it has no Abbe number.", "Sunlight (AM1.5G) offers 15.7 mA/cm² above the band gap of 1.95 eV, of which a film 500 nm thick on a mirror, with no reflection at its front, absorbs 13.2. With only the radiative loss of a perfect absorber with that gap, a film's efficiency would be 20.1%. That is as uncertain as the absorption near the edge.", "The shift exceeds the gap that it corrects, so the strength of the absorption near the edge is uncertain. Where that absorption is strong, the index is uncertain too, even at long wavelengths. In a magnet one shift for all transitions is crude, and those within an ion's own shell, which colour many such crystals, are missing. With Tl and Pa, spin–orbit coupling could lower the edge by anything from almost nothing to about 1.2 eV, and no value from this spectrum is corrected for that. If p, d or f levels of Tl and Pa form a band edge, spin–orbit coupling mixes them, which can brighten a weak or forbidden transition, though not one that parity forbids. r²SCAN+rVV10 misplaces the f levels of Pa, so the transitions from or to them are unreliable.", "The remaining notes are on the crystal's structure and ground state.", "The ground state's moments on protactinium are the spins alone, without the orbital moments that spin–orbit coupling brings. The real moments on protactinium, and their order, may be quite different, or they may vanish.", "The ground state's band edges weren't searched for again with spin–orbit coupling, so its gap with that may be too wide."]}, "run_times": {"this_property": ["HSE06 single point with band energies, 2 runs (22 atoms, 18 k-points, bands at 8 k-points, spin-polarised): 21 min each on 32 vCPUs (Intel Xeon).", "PBEsol+U single point, 2 runs (22 atoms, 6 k-points, spin-polarised): 28 s to 7.3 min each on 4 vCPUs (Intel Xeon).", "PBEsol+U search for the lowest filling of the orbitals (22 atoms, 6 k-points, spin-polarised, light settings): 1.7 min on 4 vCPUs (Intel Xeon).", "r²SCAN+rVV10 single point with independent-particle optics, 2 runs (22 atoms, 72 k-points, spin-polarised): 4.9 min (1 k-point for the optics, 79 empty bands) and 1.8 h (157 empty bands, k·p interpolation between the k-points) on 16 vCPUs (Intel Xeon).", "Together these used 54 vCPU-hours."]}}